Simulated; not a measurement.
{"formula": "Sr2BiNbO6", "space_group": "Pn-3", "property": "refractive index and optical absorption", "method": {"name": "r²SCAN with spin–orbit coupling, by independent particles, with the shift that would give HSE06's gap without the coupling, and without excitons, local fields or phonons", "program": "dft", "known_error": "In our tests it missed 15 measured gaps of compounds of Tl, Pb or Bi by 0.4 eV on average, mostly too low, and eight refractive indices were 4% too high."}, "notes": ["Each transition is smeared by 0.1 eV, which limits how well an onset is placed.", "The onsets share the error of HSE06's gap. In our tests on 25 oxides of early transition metals to which it gave 2 to 4 eV, HSE06 missed the measured gap, mostly an edge of absorption, by 0.4 eV on average, and was usually too wide.", "The remaining notes are on the crystal's structure and ground state.", "With spin–orbit coupling a gap in r²SCAN is usually too narrow, so it needn't be nearer the real one than the gap without."], "caution": "Some of these results are doubtful; see the notes after them.", "structure": {"origin_choice": 2, "cell": {"a": 8.419}, "sites": [["Sr", "2a", 0.25, 0.25, 0.25], ["Sr", "6d", 0.25, 0.75, 0.75], ["Bi", "4b", 0, 0, 0], ["Nb", "4c", 0.5, 0.5, 0.5], ["O", "24h", 0.0364, 0.5449, 0.7703]], "relaxed_in": "r²SCAN", "starting_structure": "a calculated one from the Materials Project"}, "values": {"refractive_index_at_long_wavelengths": 2.27, "electronic_permittivity": 5.16, "refractive_index_at_589_nm": 2.4, "abbe_number": null, "onset_of_direct_absorption_at_1_per_μm_eV": 2.82, "onset_above_band_gap_eV": 0.12, "onset_of_direct_absorption_at_10_per_μm_eV": 3.29, "direct_absorption_at_589_nm_per_μm": 0, "efficiency_of_an_ideal_solar_cell_0.5_μm_thick_by_direct_absorption_percent": 7.1}, "ground_state": {"method": "r²SCAN", "program": "dft", "energy_above_hull_meV_per_atom": 78, "magnetic_order": "none"}, "notes_on_the_results": {"notes": ["Every transition is moved up by 0.72 eV, which without the coupling would make the least direct gap 3.20 eV, as in HSE06. The coupling narrows r²SCAN's least direct gap by 0.50 eV, to 1.98 eV, which the shift makes 2.70 eV. It narrows r²SCAN's band gap by 0.50 eV, and the same change turns the 3.20 eV in HSE06 into 2.70 eV.", "Up to 10 eV, the mean ε₂, smoothed by 0.1 eV, has peaks of 3.1 at 3.7 eV and 8.0 at 5.9 eV.", "The index rises by 0.1378 from 656 to 486 nm, for an Abbe number of 10.2, which doesn't count, since the crystal absorbs at or near those wavelengths.", "Sunlight (AM1.5G) offers 4.0 mA/cm² above the band gap of 2.70 eV, of which a film 500 nm thick on a mirror, with no reflection at its front, absorbs 3.2. With only the radiative loss of a perfect absorber with that gap, a film's efficiency would be 7.1%.", "Without the coupling, by the same functional and shift, absorption would reach 1 per μm at 3.24 eV, which is 0.04 eV above its band gap of 3.20 eV; the index at 589 nm would be 2.33; the Abbe number would be 14.9; a film's efficiency would be 2.6%.", "The remaining notes are on the crystal's structure and ground state.", "The ground state's band edges weren't searched for again with spin–orbit coupling, so its gap with that may be too wide.", "Without spin–orbit coupling, a wide gap in r²SCAN of an oxide of Bi is typically within about 10% of the measured edge of absorption."]}, "run_times": {"this_property": ["HSE06 single point with band energies (40 atoms, 3×3×3 k-mesh, bands at 3 k-points): 67 s on 32 vCPUs (Intel Xeon).", "r²SCAN+SOC single point with band energies (40 atoms, 3×3×3 k-mesh, with a search for the band edges over many further k-points): 56 s on 16 vCPUs (Intel Xeon).", "r²SCAN+SOC single point with independent-particle optics (40 atoms, 3×3×3 k-mesh, 12×12×12 k-mesh for the optics, 706 bands): 34 min on 16 vCPUs (Intel Xeon).", "r²SCAN single point with independent-particle optics (40 atoms, 3×3×3 k-mesh, 12×12×12 k-mesh for the optics, 353 bands): 3.2 min on 16 vCPUs (Intel Xeon).", "r²SCAN single point with independent-particle optics (40 atoms, 32 k-points, 353 bands, k·p interpolation between the k-points): 2.9 min on 4 vCPUs (Intel Xeon).", "Together these used 11 vCPU-hours."]}}